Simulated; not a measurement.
{"formula": "Ti4InC2As", "space_group": "P-6m2", "property": "Bader charges", "method": {"name": "r²SCAN, with Bader's analysis of the density", "program": "our DFT code", "known_error": "In our tests on over 100 crystals, our DFT code's and VASP's mean charges of an element differed by 0.01 e in the median, and by about 0.3 e at most, in perchlorates, where our DFT code's match a calculation with all the electrons."}, "notes": ["Sites are numbered by element in the order of the structure's list, and are given only where an element's atoms differ by 0.05 e or more.", "A Bader charge is not an oxidation state: in a salt it's usually smaller, and in an alloy it also counts how the atoms share the space.", "Our own script averages the atoms' charges, and gives any maximum of the density on a bond between two like atoms of a non-metal or metalloid to those atoms.", "Electrons between the atoms, as in an electride, count as an atom's unless the density has a maximum there."], "structure": {"cell": {"a": 3.165, "c": 13.063}, "sites": [["Ti", "2g", 0, 0, 0.3566], ["Ti", "2h", "1/3", "2/3", 0.185], ["In", "1a", 0, 0, 0], ["C", "2i", "2/3", "1/3", 0.2683], ["As", "1d", "1/3", "2/3", 0.5]], "relaxed_in": "r²SCAN", "starting_structure": "a calculated one from the Open Quantum Materials Database"}, "values": {"mean_charges_e": {"Ti": 1.54, "In": -0.83, "C": -2.08, "As": -1.17}, "charges_of_unlike_sites_e": {"Ti1": 1.59, "Ti2": 1.49}, "mean_basin_volumes_Å3": {"Ti": 9.6, "In": 26.4, "C": 13.8, "As": 20.9}}, "ground_state": {"method": "r²SCAN", "program": "our DFT code", "energy_above_hull_meV_per_atom": 35, "magnetic_order": "none"}, "run_times": {"this_property": ["Our DFT code, r²SCAN single point with Bader charges (8 atoms, 1,024 k-points): 28 s on 4 vCPUs (AMD EPYC)."]}}